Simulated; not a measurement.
{"formula": "PuP2O7", "space_group": "Pa-3", "property": "relaxed structure and formation energy", "method": {"name": "r²SCAN+U (U = 1 eV on Pu)", "program": "dft", "known_error": "On 18 oxides and halides of Np and Pu in our tests, each left out of the fit of its elements' energies, it missed measured formation enthalpies by 0.04 eV per atom on average, but, partly against estimated enthalpies, it put some halides 0.05 to 0.27 too low."}, "notes": ["A learned potential took the relaxation's first steps, and DFT finished it. No distortion of lower symmetry was looked for, except any that an order of spins or orbitals brings, so the crystal may be unstable against one.", "The values with spin–orbit coupling rest on a further run, with no atom moved and the spins started along c. All the others leave it out.", "The hull is built from a list of measured and predicted phases of these elements, in the same method. Most of those were relaxed by a learned potential and then loosely by DFT, which in a few left the potential's cell as it was.", "The energies of the metals with a U, and of O₂, F₂ and Cl₂, each have a shift that is fitted to measured formation enthalpies.", "The density takes Pu's mass number as 244.", "A label such as O1 counts that element's sites, in the structure's order.", "The formation energy is relative to Pu's fitted energy, black P (measured enthalpies usually start from red P or else from white P, which lies higher) and O₂'s fitted energy.", "The moments on plutonium are the spins alone, without the orbital moment, which opposes the spin and is usually as large or larger. The real moments on plutonium, and their order, may be quite different, or they may vanish.", "Plutonium has no stable isotope, so this crystal is radioactive.", "The formation energy isn't corrected for spin–orbit coupling.", "In our tests on NpO₂ and PuO₂, the gap in r²SCAN+U was 0.9 to 1.4 eV too narrow (against the measured gaps in McCleskey et al., J. Appl. Phys. 113, 013515, 2013).", "With spin–orbit coupling a gap in r²SCAN+U is usually too narrow, so it needn't be nearer the real one than the gap without.", "r²SCAN+U can choose the wrong magnetic order, or give one to a crystal that really has none."], "caution": "Some of these results are doubtful; see the notes after them.", "values": {"formation_energy_eV_per_atom": -2.803, "energy_above_hull_meV_per_atom": 23, "band_gap_eV": 2.07, "gap_is_direct": false, "least_direct_gap_eV": 2.09, "density_g_per_cm3": 4.03, "volume_Å3_per_atom": 17.21, "magnetic_order": "ferromagnetic", "kind_of_order_is_decided_in_this_method": true, "net_moment_μB_per_formula_unit": 4.0, "band_gap_with_spin_orbit_eV": 1.88, "dimensions_of_bonding": 3, "is_polar": false, "nearest_neighbours_Å": {"P–O": 1.51, "Pu–O": 2.22}, "neighbours": {"Pu": "6 O at 2.22 Å [PuO₆ octahedron]", "P": "4 O (3 at 1.51 and 1 at 1.58 Å)", "O1": "2 P at 1.58 Å (180° apart)", "O2": "1 P at 1.51 Å and 1 Pu at 2.22 Å"}, "lowest_mixture_of_other_formulas": [{"formula": "PuP4O12", "space_group": "C2/m", "share_of_atoms": 0.567, "formation_energy_eV_per_atom": -2.632, "structure_is_by_analogy": true}, {"formula": "Pu2O(PO4)2", "space_group": "Cmce", "share_of_atoms": 0.433, "formation_energy_eV_per_atom": -3.032, "structure_is_by_analogy": true}], "energy_above_that_mixture_meV_per_atom": 2}, "measured": ["Measured: density 4.37 g/cm³ (cubic)."], "structure": {"cell": {"a": 8.83}, "sites": [["Pu", "4a", 0, 0, 0], ["P", "8c", 0.397, 0.397, 0.397], ["O", "4b", 0.5, 0.5, 0.5], ["O", "24d", 0.0578, 0.7346, 0.4287]], "relaxed_in": "r²SCAN+U (U = 1 eV on Pu)", "before_relaxation": {"source": "a guess, made by putting other elements into another crystal's structure, and relaxing or resizing it with learned potentials", "space_group": "Pa-3", "cell": {"a": 8.78}, "sites": [["Pu", "4a", 0, 0, 0], ["P", "8c", 0.3968, 0.3968, 0.3968], ["O", "4b", 0.5, 0.5, 0.5], ["O", "24d", 0.0573, 0.7339, 0.4273]]}}, "notes_on_the_results": {"notes": ["Through its 6 O, Pu shares corners with 6 P. Through its 4 O, P shares corners with 3 Pu and 1 P (P–O–P 180°).", "The crystal lies 23 meV per atom above another structure of this formula, one built by analogy with a form of UP₂O₇, in space group P2_12_12_1. That structure has a formation energy of −2.826 eV per atom and 16.1 Å³ per atom, and is listed with 40 atoms in its primitive cell. On its own mesh of k-points, that structure's gap is 1.9 eV in r²SCAN+U (a full calculation may find another magnetic order, and a gap that differs by about 1 eV).", "The relaxed crystal is itself among the listed phases, one built by analogy with a form of CeP₂O₇.", "Occupations of the f shells' natural orbitals, out of 1 for each spin, with U = 1 eV on Pu: Pu, majority 0.99 × 4, 0.13, 0.10 × 2 and minority 0.10, 0.08 × 2, 0.05 × 2, 0.04, 0.00. These 5f orbitals are found without spin–orbit coupling, which would mix them, so the real states are combinations of them.", "The electrons with a U may settle in several states, and this is the lowest that a search found in this cell.", "The band gap is indirect, from Γ to X. Both edges of the gap belong to the majority spin. The least direct gap within one spin lies at Γ.", "Its band edges weren't searched for again with spin–orbit coupling, so its gap with that may be too wide."]}, "run_times": {"relaxation_and_ground_state": ["The learned potential PET-OMat, first guess at the structure, which DFT may not use (40 atoms): 8 s on 4 vCPUs (Intel Xeon).", "r²SCAN+U single point, 10 runs (spin-polarised): from 18 s (40 atoms, 3×3×3 k-mesh, light settings) to 13 min (40 atoms, 128 k-points) on 16 vCPUs (Intel Xeon), summing to 32 min.", "r²SCAN+U single point (40 atoms, 16 k-points, spin-polarised, light settings): 3.6 min on 4 vCPUs (Intel Xeon).", "r²SCAN+U single point (80 atoms, 64 k-points, spin-polarised): 22 min on 32 vCPUs (Intel Xeon).", "r²SCAN+U search for the lowest filling of the orbitals, 2 runs (40 atoms, 4 k-points, spin-polarised, light settings): 1.7 to 8.0 min each on 4 vCPUs (Intel Xeon).", "r²SCAN+U relaxation (40 atoms, 3×3×3 k-mesh, spin-polarised, 7 steps): 2.6 min on 16 vCPUs (Intel Xeon).", "r²SCAN+U single point with band energies, 3 runs (40 atoms, spin-polarised): from 46 s (3×3×3 k-mesh, bands at 11 k-points) to 2.4 min (128 k-points, bands at 22 k-points) on 16 vCPUs (Intel Xeon), summing to 5.2 min.", "r²SCAN+U+SOC single point with band energies (40 atoms, 3×3×3 k-mesh, bands at 11 k-points): 66 min on 16 vCPUs (Intel Xeon).", "Together these used 41 vCPU-hours."]}}